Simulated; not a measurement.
{"formula": "Sr2CePaO6", "space_group": "P2_1/c", "property": "electric field gradients and quadrupole couplings", "method": {"name": "r²SCAN", "program": "dft", "known_error": "In our tests on 74 crystals, none a known magnet or with a U, 83 quadrupole couplings lay typically 10% from the measured ones, but small ones can be far off, and in four salts with nearly degenerate d orbitals Fe's Mössbauer splittings were mostly 1.6 to 3 times too large."}, "notes": ["The gradients are for atoms at rest. Vzz is the tensor's principal value of largest size. A coupling is the size of eQVzz/h, for the isotope's tabulated quadrupole moment Q (Stone, IAEA, INDC(NDS)-0833, 2021). A site's number counts its element's sites in the structure's order.", "Spin–orbit coupling is left out, which can move the gradients at and beside Ce and Pa. In our tests it moved some heavy elements' by next to nothing, and Bi's in Bi₂Se₃ by over half.", "The gradients are those of the magnetic state, whose order, uneven filling of the orbitals or slight distortion can give a site a gradient or an asymmetry that the structure's symmetry forbids. Where it makes a site's atoms differ, the largest is given. An NQR line leaves out the hyperfine field of that order, which would split it.", "The remaining notes are on the crystal's structure and ground state.", "Few compounds of Pa have been made, so a missing competing phase is likelier than usual.", "r²SCAN leaves the 4f electron of trivalent Ce at the Fermi level, which can make an insulator a metal. A partly filled 4f shell has several states in r²SCAN, and a calculation can end in one that is up to 0.1 eV per atom above the lowest.", "Beside the open 4f shell of trivalent Ce, Eu or Yb, the gap in r²SCAN usually opens at the 4f levels, and was 4 to 8 times too narrow in our tests on five oxides.", "r²SCAN can choose the wrong magnetic order, or give one to a crystal that really has none."], "caution": "The crystal's structure or ground state is in some doubt; see the notes after the results.", "values": {"sites": {"Sr": {"Vzz_1e21_V_per_m2": -6.19, "asymmetry": 0.55, "isotope": "87Sr", "quadrupole_coupling_size_MHz": 45.7, "highest_NQR_line_MHz": 7.42}, "Ce": {"Vzz_1e21_V_per_m2": null}, "Pa": {"Vzz_1e21_V_per_m2": null}, "O1": {"Vzz_1e21_V_per_m2": 1.85, "asymmetry": 0.67, "Vzz_axis": "at 86° to its shortest bond (to Pa)", "isotope": "17O", "quadrupole_coupling_size_MHz": 1.14, "highest_NQR_line_MHz": 0.319}, "O2": {"Vzz_1e21_V_per_m2": 1.75, "asymmetry": 0.52, "Vzz_axis": "at 88° to its shortest bond (to Pa)", "isotope": "17O", "quadrupole_coupling_size_MHz": 1.08, "highest_NQR_line_MHz": 0.31}, "O3": {"Vzz_1e21_V_per_m2": -0.88, "asymmetry": 0.51, "Vzz_axis": "at 20° to its shortest bond (to Pa)", "isotope": "17O", "quadrupole_coupling_size_MHz": 0.548, "highest_NQR_line_MHz": 0.157}}}, "structure": {"cell": {"a": 6.049, "b": 6.233, "c": 10.566, "beta": 124.81}, "sites": [["Sr", "4e", 0.2334, 0.048, 0.7474], ["Ce", "2a", 0, 0, 0], ["Pa", "2d", 0.5, 0, 0.5], ["O", "4e", 0.1526, 0.1881, 0.4436], ["O", "4e", 0.2456, 0.7126, 0.4326], ["O", "4e", 0.3772, 0.0529, 0.2625]], "relaxed_in": "r²SCAN", "starting_structure": "a calculated one from the Alexandria database"}, "ground_state": {"method": "r²SCAN", "program": "dft", "energy_above_hull_meV_per_atom": 0, "magnetic_order": "ferromagnetic", "kind_of_order_is_decided_in_this_method": false}, "notes_on_the_results": {"notes": ["In 10²¹ V/m², Vzz comes out as +6.29 (asymmetry 0.39) at Ce and +15.9 (asymmetry 0.38) at Pa. That isn't given as a value, since the f shell may be partly filled, and this calculation can't be relied on for which of its orbitals are filled.", "By Löwdin's projections, O1's p orbital along the axis of Vzz holds 1.63 electrons, and the two across it 1.62 each on average; O2's p orbital along the axis of Vzz holds 1.63 electrons, and the two across it 1.63 each on average; O3's p orbital along the axis of Vzz holds 1.60 electrons, and the two across it 1.64 each on average. These counts move charge from anions to cations, so they compare only between sites with like neighbours, and to about 0.03 electron. In our tests an imbalance of under 0.2 electron followed the gradient poorly.", "The remaining notes are on the crystal's structure and ground state.", "The magnetic order is undecided, since the lowest states are too close to rank with confidence."]}, "run_times": {"this_property": ["r²SCAN single point with electric field gradients (20 atoms, 120 k-points, spin-polarised): 66 s on 16 vCPUs (Intel Xeon).", "r²SCAN single point (20 atoms, 120 k-points, spin-polarised): 61 s on 16 vCPUs (Intel Xeon).", "Together these used 34 vCPU-minutes."]}}